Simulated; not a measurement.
{"formula": "Ba8PdAu4", "space_group": "R-3m", "property": "electric field gradients and quadrupole couplings", "method": {"name": "r²SCAN", "program": "our DFT code", "known_error": "These runs use's own PAW data, which differ from the ground state's."}, "notes": ["The gradients are for atoms at rest. Vzz is the tensor's principal value of largest size. A coupling is the size of eQVzz/h, for the isotope's tabulated quadrupole moment Q (Stone, IAEA, INDC(NDS)-0833, 2021). A site's number counts its element's sites in the structure's order.", "Spin–orbit coupling is left out, which can move the gradients at and beside Au. In our tests it moved some heavy elements' by next to nothing, and Bi's in Bi₂Se₃ by over half."], "caution": "Some of these results are doubtful; see the notes after them.", "values": {"sites": {"Ba1": {"Vzz_1e21_V_per_m2": -0.9, "asymmetry": 0.0, "isotope": "137Ba", "quadrupole_coupling_size_MHz": 5.15, "highest_NQR_line_MHz": 2.58}, "Ba2": {"Vzz_1e21_V_per_m2": -4.82, "asymmetry": 0.2, "isotope": "137Ba", "quadrupole_coupling_size_MHz": 27.5, "highest_NQR_line_MHz": 13.8}, "Pd": {"Vzz_1e21_V_per_m2": -0.91, "asymmetry": 0.0, "isotope": "105Pd", "quadrupole_coupling_size_MHz": 14.5, "highest_NQR_line_MHz": 4.35}, "Au1": {"Vzz_1e21_V_per_m2": 2.34, "asymmetry": 0.0, "Vzz_axis": "along c", "isotope": "197Au", "quadrupole_coupling_size_MHz": 31.0, "highest_NQR_line_MHz": 15.5}, "Au2": {"Vzz_1e21_V_per_m2": 5.04, "asymmetry": 0.21, "Vzz_axis": "at 37° to its shortest bond (to Ba)", "isotope": "197Au", "quadrupole_coupling_size_MHz": 66.7, "highest_NQR_line_MHz": 33.6}}}, "structure": {"cell": {"a": 9.413, "c": 22.772}, "sites": [["Ba", "6c", 0, 0, 0.244], ["Ba", "18h", 0.1604, 0.8396, 0.0843], ["Pd", "3a", 0, 0, 0], ["Au", "3b", 0, 0, 0.5], ["Au", "9d", 0.5, 0, 0.5]], "relaxed_in": "r²SCAN", "starting_structure": "a calculated one from the Alexandria database"}, "ground_state": {"method": "r²SCAN", "program": "our DFT code", "energy_above_hull_meV_per_atom": 21, "magnetic_order": "none"}, "notes_on_the_results": {"notes": ["At Au1, a coarser mesh of k-points changes the gradient by 13%.", "By Löwdin's projections in our DFT code, Au1's d orbitals hold 9.75 electrons, and dxy + dx²−y² − (dxz + dyz)/2 − dz² is 0.00, with z along the axis of Vzz; Au2's d orbitals hold 9.69 electrons, and dxy + dx²−y² − (dxz + dyz)/2 − dz² is 0.00, with z along the axis of Vzz. These counts move charge from anions to cations, so they compare only between sites with like neighbours, and to about 0.03 electron. A positive imbalance makes Vzz more positive, but uneven p orbitals, which aren't counted, often outweigh it.", "The gradient at Pd is what is left of large parts that cancel. In our repeats of gradients over 0.3 × 10²¹ V/m² that passed our other checks, our DFT code's and VASP's sizes differed by over a quarter at 3 of 36 sites of Pd.", "The gradient at Au1 and Au2 is less sure than the known error says. Those of linear gold(I) were 11 to 38% too small, and those of square-planar gold(III) up to 1.9 mm/s off, most of all where the measured one is near zero.", "At Ba1, Ba2 and Pd, a coarser mesh of k-points may change the gradient by up to a quarter, or by 0.04 × 10²¹ V/m² where it is small."]}, "run_times": {"this_property": ["Our DFT code, r²SCAN single point with electric field gradients (13 atoms, 7×7×7 k-mesh): 72 s on 4 vCPUs (Intel Xeon).", "Our DFT code, r²SCAN single point with electric field gradients on a coarser k-mesh as a check (13 atoms, 196 k-points): 65 s on 4 vCPUs (Intel Xeon).", "Our DFT code, r²SCAN single point (13 atoms, 196 k-points): 19 s on 16 vCPUs (AMD EPYC).", "Together these used 14 vCPU-minutes."]}}